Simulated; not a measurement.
{"formula": "K2LiUSe4", "space_group": "P2/m", "property": "band gap", "method": {"name": "HSE06, without phonons or spin–orbit coupling", "program": "dft", "known_error": "We have no test on such magnets, and in our tests on four magnetic dioxides of actinides HSE06 missed the measured gap by 0.3 eV on average."}, "notes": ["Whether the gap is direct is judged in the zone of the magnetic cell, which is twice as large as the crystal's primitive cell and folds its bands.", "Spin–orbit coupling, which is left out, splits a partly filled f shell, and may change this gap markedly.", "The remaining notes are on the crystal's structure and ground state.", "A partly filled 5f shell has several states in r²SCAN, and a calculation can end in one that is up to 0.1 eV per atom above the lowest, with another gap and another ranking of the magnetic orders.", "The ground state's moments on uranium are the spins alone, without the orbital moments that spin–orbit coupling brings. The real moments on uranium, and their order, may be quite different, or they may vanish.", "r²SCAN puts the filled 5f levels of uranium too high and the empty ones too low, so the real gap may be much wider than r²SCAN's.", "r²SCAN+rVV10 can choose the wrong magnetic order, or give one to a crystal that really has none."], "structure": {"cell": {"a": 6.97, "b": 4.239, "c": 7.824, "beta": 107.5}, "sites": [["K", "1a", 0, 0, 0], ["K", "1e", 0.5, 0.5, 0], ["Li", "1f", 0, 0.5, 0.5], ["U", "1g", 0.5, 0, 0.5], ["Se", "2m", 0.2519, 0, 0.701], ["Se", "2n", 0.2702, 0.5, 0.3]], "relaxed_in": "r²SCAN+rVV10", "starting_structure": "a calculated one from the Alexandria database"}, "values": {"band_gap_eV": 1.83, "gap_type": "indirect", "least_direct_gap_eV": 1.87, "band_gap_with_spin_orbit_eV": null}, "ground_state": {"method": "r²SCAN+rVV10", "program": "dft", "energy_above_hull_meV_per_atom": 25, "band_gap_eV": 0.98, "band_gap_with_spin_orbit_eV": 0.81, "magnetic_order": "antiferromagnetic"}, "notes_on_the_results": {"notes": ["HSE06 with spin–orbit coupling isn't set up here for magnets. The change that the coupling makes in r²SCAN+rVV10 would leave a gap of 1.66 eV, but what it does to this partly filled shell there needn't hold in HSE06."]}, "run_times": {"this_property": ["HSE06 single point with band energies, 2 runs (16 atoms, 20 k-points, bands at 10 k-points, spin-polarised): 11 to 14 min each on 16 vCPUs (Intel Xeon).", "PBEsol+U single point, 2 runs (16 atoms, 6 k-points, spin-polarised): 10 to 31 s each on 4 vCPUs (Intel Xeon).", "PBEsol+U search for the lowest filling of the orbitals (16 atoms, 6 k-points, spin-polarised, light settings): 64 s on 4 vCPUs (Intel Xeon).", "Together these used 6.8 vCPU-hours."]}}